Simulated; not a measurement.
{"formula": "Li2PbO3", "space_group": "C2/c", "property": "large polarons", "method": {"name": "r²SCAN, by Fröhlich's model and Feynman's solution of it, from the band masses, the Born charges and the vibrations at Γ", "program": "dft", "known_error": "In our tests on six simple semiconductors and halides, the electrons' coupling lay within 20% of the value that follows from measurements in five (listed by Devreese, arXiv:cond-mat/0004497) and was half of it in CuCl (whose measured phonon we took from memory), and holes, edges of d or f bands and compounds of Pb, Bi or Po weren't tested."}, "notes": ["Spin–orbit coupling is left out. Where an edge is made of the levels of Pb, other than s levels, it can change that carrier's mass severalfold, and the other values change with the mass.", "Masses are in electron masses, at the polar phonons' energy from each band edge, and α is the Fröhlich coupling. The model leaves out short-range forces, which can trap a carrier whatever its α.", "Here k is in the reciprocal vectors of the cell that is given.", "The remaining notes are on the crystal's structure and ground state.", "The gap in r²SCAN is typically 20 to 30% too narrow, by our tests."], "caution": "The crystal's structure or ground state is in some doubt; see the notes after the results.", "values": {"electron_frohlich_coupling": 1.57, "electron_polaron_binding_meV": 97, "electron_polaron_mass_m_e": 0.51, "hole_frohlich_coupling": 3.15, "hole_polaron_binding_meV": 198, "hole_polaron_mass_m_e": null, "mean_longitudinal_polar_phonon_meV": 60}, "structure": {"cell": {"a": 5.398, "b": 9.28, "c": 5.464, "beta": 110.57}, "sites": [["Li", "4e", 0, 0.2425, 0.25], ["Li", "4e", 0, 0.9194, 0.25], ["Pb", "4e", 0, 0.5895, 0.25], ["O", "4c", 0.25, 0.25, 0], ["O", "8f", 0.2427, 0.4205, 0.5098]], "relaxed_in": "r²SCAN", "starting_structure": "a calculated one from the Materials Project"}, "ground_state": {"method": "r²SCAN", "program": "dft", "energy_above_hull_meV_per_atom": 0, "magnetic_order": "none"}, "notes_on_the_results": {"notes": ["ε∞ is 4.85 and ε₀ is 27.6, and 1/ε∞ − 1/ε₀, as a mean over directions, is 0.170. The longitudinal polar modes that screen most lie between 37 and 83 meV.", "Electrons, at Γ: the conductivity mass is 0.38, and α uses ⟨√m⟩² = 0.37. Summed over the polar modes, α is 1.57, and with a mean phonon of 60 meV the length √(ħ/2mω) is 13.1 Å. The polaron is bound by 97.0 meV, and its mass is 0.51.", "Holes, at the zone-boundary point k = (0, 1, 0): the conductivity mass is 1.2, and α uses ⟨√m⟩² = 1.4. Summed over the polar modes, α is 3.15, and with a mean phonon of 60 meV the length √(ħ/2mω) is 6.7 Å. The polaron is bound by 198 meV, and its mass is 3.3. With the band's anisotropy, the coupling adds to the polaron's mass, to first order, as α = 4.52 would in a round band. By direction and band, the masses run from about 0.42 to 12 or more, so one mass stands for them only roughly. The band is no ellipsoid, and by a rough estimate its warping could change the polaron's mass by over a fifth. So the polaron's mass counts as no value. Another valley at a point near k = (0.52, 0, 0.29), 0.06 eV further from the gap, is left out. By another interpolation of the bands, summed over the whole zone with any other valleys, the conductivity mass is about 1.6 instead.", "Each band within 0.12 eV of an edge is calculated out to 0.4 Å⁻¹ from it, and interpolated smoothly between the calculated directions. The conductivity mass is from the carriers' mean squared speed in those bands, by Boltzmann's weights. Their kT is set to two fifths of the phonons' energy, so that a parabolic band's current would be carried at that energy.", "For the coupling and the range of masses, a band is taken as a parabola in each direction, which understates α and the polaron's mass where it flattens further out. Where it doesn't reach the phonons' energy, the parabola is fitted where it comes nearest to that, and is rough. In the coupling, a split-off band counts by its Boltzmann factor at 300 K, or is left out if it's over 0.04 eV away and flat in some direction. A polaron's mass is the conductivity mass times the factor that Feynman's whole solution gives for the ellipsoid that best fits its band.", "The remaining notes are on the crystal's structure and ground state.", "Learned potentials relaxed some other structures of this formula and put them higher, and DFT didn't calculate them, so one may still be lower."]}, "run_times": {"this_property": ["r²SCAN DFPT Γ-point phonons, permittivity and Born charges with their ground state (12 atoms, 5×5×5 k-mesh, further k-points of its own for the field's response): 98 s on 4 vCPUs (AMD EPYC 9R45).", "r²SCAN single point with band energies, 5 runs (12 atoms, 84 k-points): from 9 s (bands at 79 k-points) to 12 s (bands at 89 k-points) on 4 vCPUs (AMD EPYC), summing to 54 s.", "r²SCAN single point with band energies, 5 runs (12 atoms, 84 k-points): from 9 s (bands at 44 k-points) to 26 s (bands at 10 k-points) on 4 vCPUs (Intel Xeon), summing to 90 s.", "Together these used 16 vCPU-minutes."]}}